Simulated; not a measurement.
{"formula": "Ba3MgTa2O9", "space_group": "P-3m1", "property": "the electronic and static permittivities, Born charges and optical vibrations at Γ", "method": {"name": "the dielectric response, starting from the crystal as relaxed in PBE", "program": "our DFT code", "run_in": "PBE", "as_run": ["Our DFT code calculated the response to a field and the vibrations at Γ by perturbation theory in PBE, for the relaxed crystal."], "by_quantity": ["birefringence: PBE, of the electrons alone, at long wavelengths; in size", "refractive index: PBE, of the electrons alone, at long wavelengths"], "in_general": "Perturbation theory gives the electronic permittivity and, except in most magnets, the Born charges. Where it can't take the ground state's functional, another stands in. Harmonic vibrations give the ions' part. Against measurements, r²SCAN's electronic permittivity was typically 5% off (HSE06's 2%), at worst 31% high or 66% low, and the top frequency 3%. Across 120 crystals, r²SCAN's static permittivity was typically 4% off below 20, and 21% above. Our DFT code gives the electrons' response and force constants. A repeat uses VASP. Our own scripts take slopes where runs give only forces or Berry phases, impose symmetry and sum rules, find the modes, and apply Gonze and Lee's formulas."}, "notes": ["Our DFT code calculated the response to a field and the vibrations at Γ by perturbation theory in PBE, for the relaxed crystal."], "structure": {"cell": {"a": 5.824, "c": 7.155}, "sites": [["Ba", "1a", 0, 0, 0], ["Ba", "2d", "1/3", "2/3", 0.3356], ["Mg", "1b", 0, 0, 0.5], ["Ta", "2d", "1/3", "2/3", 0.8229], ["O", "3e", 0.5, 0, 0], ["O", "6i", 0.172, 0.828, 0.6754]], "relaxed_in": "PBE", "starting_structure": "a measured one from the Crystallography Open Database"}, "values": {"electronic_permittivity": 4.56, "static_permittivity": 34.9, "refractive_index": 2.135, "birefringence": 0.028, "lowest_optical_vibration_at_Γ_in_cm⁻¹": 91, "highest_vibration_at_Γ_without_the_longitudinal_shift_in_cm⁻¹": 779, "highest_vibration_at_Γ_with_the_longitudinal_shift_in_cm⁻¹": 781}, "notes_on_the_results": {"notes": ["Electronic permittivity ε∞, with the ions held: 4.60 in the plane of a and b and 4.48 along c, with a mean of 4.56. Well below the gap and above the vibrations, the mean gives a refractive index of 2.135, and the birefringence is 0.028, with the lower index for a field along c.", "Born charges in e, as means over directions: Ba1 +2.76 (principal values +2.13, +3.07 and +3.07), Ba2 +2.81, Mg +2.80, Ta +6.32, O1 −2.89 (principal values −5.00, −1.87 and −1.80), O2 −2.53 (principal values −3.57, −2.01 and −2.00).", "Static permittivity, with the ions free and the cell held: 38.6 in the plane of a and b and 27.7 along c, with a mean of 34.9. Of the 30.4 that the ions add to the mean, 13.3 comes from the vibration at 193 cm⁻¹ (kinetic energy 71% O and 27% Ta), 6.70 from that at 119 cm⁻¹ (62% Ba, 19% O and 18% Ta) and 3.92 from that at 254 cm⁻¹ (60% O, 19% Ta and 19% Mg). The lowest vibration that adds 0.1 or more is at 91 cm⁻¹ (92% Ba), and adds 0.18. The polar vibrations' mean frequency, weighted by what each adds and taken over inverse squares, is 158 cm⁻¹.", "Optical vibrations at Γ, without the longitudinal shift, run from 91 to 779 cm⁻¹, and number 42. The lowest one's kinetic energy is 92% Ba, and the highest one's 99% O. With the field that a long polar wave brings, the highest frequency in any direction is 781 cm⁻¹."]}, "run_times": {"this_calculation": ["Our DFT code, PBE DFPT Γ-point phonons, permittivity and Born charges with their ground state (15 atoms, 4×4×4 k-mesh, 4×4×4 k-mesh for the field's response in a reduced basis): 1.8 min on 16 vCPUs (AMD EPYC)."]}}